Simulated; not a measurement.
{"formula": "CsK2Sb", "space_group": "Fm-3m", "property": "effective masses", "method": {"name": "r²SCAN+rVV10 without spin–orbit coupling or phonons, as the bare bands' conductivity masses, averaged over each edge's carriers at 300 K", "program": "The DFT code and BoltzTraP2 26.3.1", "known_error": "In our tests against HSE06 with spin–orbit coupling, r²SCAN's mean masses were 8% off for the electrons of 12 semiconductors and 13% off for the holes of nine, which were mostly too light."}, "notes": ["The distance to the next band is the least at one k-point, among the states within 0.1 eV of the edge.", "Spin–orbit coupling on its heavy atoms can change the masses markedly.", "Spin–orbit coupling splits a degenerate valence top, and in our tests on nine cubic crystals made the holes' density-of-states mass 1.8 times lighter.", "The remaining notes are on the crystal's structure and ground state.", "The gap in r²SCAN+rVV10 is typically 20 to 30% too narrow, by our tests.", "With spin–orbit coupling a gap in r²SCAN+rVV10 is usually too narrow, so it needn't be nearer the real one than the gap without."], "structure": {"cell": {"a": 8.547}, "sites": [["Cs", "4a", 0, 0, 0], ["K", "8c", 0.25, 0.25, 0.25], ["Sb", "4b", 0.5, 0.5, 0.5]], "relaxed_in": "r²SCAN+rVV10", "starting_structure": "a calculated one from the Materials Project"}, "values": {"electron_mass_mₑ": 0.31, "electron_density_of_states_mass_mₑ": 0.49, "effective_density_of_conduction_states_at_300_K_per_cm3": 8.7e+18, "conduction_bottom_at": "Γ", "distance_to_the_next_conduction_band_eV": 0.67, "hole_mass_mₑ": 1.2, "hole_density_of_states_mass_mₑ": 7.1, "effective_density_of_valence_states_at_300_K_per_cm3": 4.8e+20, "valence_top_at": "Γ", "distance_to_the_next_valence_band_eV": 0.0}, "ground_state": {"method": "r²SCAN+rVV10", "program": "dft", "energy_above_hull_meV_per_atom": 0, "magnetic_order": "none"}, "notes_on_the_results": {"notes": ["Three bands meet at the valence top."]}, "run_times": {"this_property": ["r²SCAN+rVV10 single point with band energies, 4 runs (4 atoms, 4×4×4 k-mesh): from 4 s (bands at 20 k-points) to 13 s (bands at 200 k-points) on 4 vCPUs (AMD EPYC), summing to 31 s.", "r²SCAN+rVV10 single point with band energies, 2 runs (4 atoms, 4×4×4 k-mesh, bands at 320 k-points): 6 to 11 s each on 16 vCPUs (AMD EPYC).", "BoltzTraP2, band interpolation and Boltzmann transport (4 atoms, 4 bands, 548 irreducible k-points): 14 s on 4 vCPUs (Intel Xeon).", "Together these used 7.5 vCPU-minutes."]}}